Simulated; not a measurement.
{"formula": "Ca2Zn3Sn", "space_group": "Fmmm", "property": "electric field gradients and quadrupole couplings", "method": {"name": "r²SCAN", "program": "dft", "known_error": "In our tests on 74 crystals, 83 quadrupole couplings of various elements lay typically 10% from the measured ones, and within 25% four times in five, though small ones can be far off."}, "notes": ["The gradients are for atoms at rest. Vzz is the tensor's principal value of largest size. A coupling is the size of eQVzz/h, for the isotope's tabulated quadrupole moment Q (Stone, IAEA, INDC(NDS)-0833, 2021). A site's number counts its element's sites in the structure's order.", "Spin–orbit coupling is left out, which can move the gradients at and beside Sn. In our tests it moved some heavy elements' by next to nothing, and Bi's in Bi₂Se₃ by over half."], "caution": "Some of these results are doubtful; see the notes after them.", "values": {"sites": {"Ca1": {"Vzz_1e21_V_per_m2": 0.25, "asymmetry": 0.3, "isotope": "43Ca", "quadrupole_coupling_size_MHz": 0.245, "highest_NQR_line_MHz": 0.052}, "Ca2": {"Vzz_1e21_V_per_m2": -0.12, "asymmetry": 0.94, "isotope": "43Ca", "quadrupole_coupling_size_MHz": 0.115, "highest_NQR_line_MHz": 0.022}, "Zn1": {"Vzz_1e21_V_per_m2": 9.71, "asymmetry": 0.43, "Vzz_axis": "along a", "isotope": "67Zn", "quadrupole_coupling_size_MHz": 28.7, "highest_NQR_line_MHz": 8.31}, "Zn2": {"Vzz_1e21_V_per_m2": 9.23, "asymmetry": 0.41, "Vzz_axis": "along a", "isotope": "67Zn", "quadrupole_coupling_size_MHz": 27.2, "highest_NQR_line_MHz": 7.92}, "Sn": {"Vzz_1e21_V_per_m2": 6.21, "asymmetry": 0.07}}}, "structure": {"cell": {"a": 7.43, "b": 9.176, "c": 15.868}, "sites": [["Ca", "8f", 0.25, 0.25, 0.25], ["Ca", "8g", 0.2436, 0, 0], ["Zn", "8i", 0, 0, 0.1618], ["Zn", "16m", 0, 0.2433, 0.0801], ["Sn", "8i", 0, 0, 0.3354]], "relaxed_in": "r²SCAN", "starting_structure": "a calculated one from the Alexandria database"}, "ground_state": {"method": "r²SCAN", "program": "dft", "energy_above_hull_meV_per_atom": 39, "magnetic_order": "none"}, "notes_on_the_results": {"notes": ["At Ca1, Ca2 and Sn, a coarser mesh of k-points may change the gradient by up to a quarter, or by 0.04 × 10²¹ V/m² where it is small.", "Where the asymmetry is near 1, Vzz's sign and axis say little."]}, "run_times": {"this_property": ["r²SCAN single point with electric field gradients (12 atoms, 720 k-points): 16 s on 16 vCPUs (AMD EPYC).", "r²SCAN single point with electric field gradients (12 atoms, 320 k-points): 33 s on 4 vCPUs (AMD EPYC).", "Together these used 6.5 vCPU-minutes."]}}